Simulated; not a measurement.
{"formula": "C8H7N3", "space_group": "P2_1/c", "property": "orbital make-up of the electronic states", "method": {"name": "r²SCAN+rVV10, with Löwdin's projections of the states", "program": "our DFT code", "known_error": "In our tests on 61 crystals, our DFT code and VASP agreed within 0.05 eV on a centre and 1 point on a share nine times in ten, but another choice of orbitals often changes a share by 10 to 60% of itself, and typically moves a centre by 0.1 eV, or by 0.3 for an early metal's d and 0.7 for a metal's p."}, "notes": ["Our DFT code projects the states on free atoms' orbitals, made orthogonal by Löwdin's method, and our own script averages over energy, so counts and shares are approximate.", "A shell's centre is the mean energy of the middle 80% of its filled states, over all its element's atoms, and its marks are the means around their 10% and 90% points. Its count includes its share of the bonds, so a formally empty shell has one too.", "What a shell has below the lowest energy that is counted, as in the 2s bands of N, O and F, is left out, so its count can be short.", "Energies are from the valence-band top, and states are counted down to −12 eV. A shell may have gaps between its marks, so its centre is a mean and needn't be a level. Weight in a distant band can pull a mark far out, and the centre too.", "The shares of the highest filled and the lowest empty state are means over any states that are degenerate with them. Those within 0.3 eV can differ, since a flatter band nearby can outweigh that state.", "The rest of the states lies in shells that aren't named, such as most elements' outer s, or in no orbital, as between the atoms.", "The remaining notes are on the crystal's structure and ground state.", "In a crystal of molecules, the gap in r²SCAN+rVV10 was typically 35 to 45% narrower than by G₀W₀ in our tests."], "structure": {"cell": {"a": 6.858, "b": 8.997, "c": 10.714, "beta": 93.31}, "sites": [["C", "4e", 0.0553, 0.1557, 0.3644], ["C", "4e", 0.0611, 0.2291, 0.9521], ["C", "4e", 0.0972, 0.708, 0.4754], ["C", "4e", 0.1122, 0.5668, 0.1442], ["C", "4e", 0.2153, 0.1294, 0.2836], ["C", "4e", 0.2691, 0.5052, 0.7275], ["C", "4e", 0.2637, 0.5976, 0.0682], ["C", "4e", 0.4251, 0.0323, 0.1585], ["H", "4e", 0.0947, 0.6193, 0.4065], ["H", "4e", 0.1277, 0.0253, 0.7093], ["H", "4e", 0.1884, 0.1583, 0.9647], ["H", "4e", 0.2067, 0.6139, 0.7384], ["H", "4e", 0.396, 0.5309, 0.0759], ["H", "4e", 0.4452, 0.7419, 0.3731], ["H", "4e", 0.5178, 0.5356, 0.6041], ["N", "4e", 0.2586, 0.7081, 0.9845], ["N", "4e", 0.3304, 0.2416, 0.2501], ["N", "4e", 0.4555, 0.1795, 0.1743]], "relaxed_in": "r²SCAN+rVV10", "starting_structure": "a measured one from the Crystallography Open Database"}, "values": {"filled_shells": {"C 2p": {"electrons_per_atom": 2.8, "centre_eV": -4.54, "lower_mark_eV": -9.5, "upper_mark_eV": -0.6}, "H 1s": {"electrons_per_atom": 0.7, "centre_eV": -6.01, "lower_mark_eV": -9.8, "upper_mark_eV": -3.0}, "N 2p": {"electrons_per_atom": 3.4, "centre_eV": -3.93, "lower_mark_eV": -9.4, "upper_mark_eV": -0.4}}, "shares_within_0.3_eV_of_the_valence_band_top_percent": {"C 2p": 60, "N 2p": 38, "the rest": 2}, "shares_within_0.3_eV_of_the_conduction_band_bottom_percent": {"C 2p": 61, "N 2p": 34, "the rest": 4}, "shares_of_the_highest_filled_state_percent": {"C 2p": 60, "N 2p": 39, "the rest": 1}, "shares_of_the_lowest_empty_state_percent": {"C 2p": 61, "N 2p": 34, "the rest": 5}}, "ground_state": {"method": "r²SCAN+rVV10", "program": "our DFT code", "energy_above_hull_meV_per_atom": 224, "magnetic_order": "none"}, "run_times": {"this_property": ["Our DFT code, r²SCAN+rVV10 single point with density of states (72 atoms, 36 k-points, 336-point k-mesh for the density of states): 91 s on 16 vCPUs (AMD EPYC)."]}}